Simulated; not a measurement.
{"material": "amorphous Hf₅₁Al₄₉ oxynitride with 12% N", "nominal_atomic_percent": {"Al": 18.45, "Hf": 19.2, "N": 7.48, "O": 54.86}, "how_its_cells_were_made": "The learned potential PET-MAD-S 1.6 cooled 6 melts of about 100 atoms (starting temperature 4000 to 4500 K) at 88 to 99 K/ps, with its pressure corrected to DFT's, to 45% of their starting temperature, and then to 300 K in a few ps. VASP, in r²SCAN+rVV10 without spin, then relaxed each glass's atoms and volume at 0 K. Springs kept the hot anions from pairing. So fast a quench leaves more disorder than a real glass has, and the composition may really crystallise or unmix.", "cell": "Number 3 of 6. One cell's values scatter about the glass's.", "atoms_in_the_cell": {"Al": 19, "Hf": 19, "N": 7, "O": 56}, "structure": {"method": "A learned potential's quench, last relaxed in r²SCAN+rVV10 by our DFT code.", "cubic_cell_side_angstrom": 10.426, "positions_angstrom": {"Al": [[10.31, 9.23, 4.43], [8.66, 0.07, 7.25], [6.33, 0.47, 8.75], [0.69, 5.25, 8.09], [9.98, 2.99, 6.75], [3.25, 5.9, 10.02], [9.96, 7.53, 7.19], [1.75, 2.64, 9.09], [1.8, 4.3, 4.25], [0.57, 9.42, 1.74], [0.38, 2.0, 4.1], [6.93, 3.23, 5.82], [7.32, 5.86, 0.87], [8.33, 8.13, 2.42], [2.49, 10.2, 4.2], [2.65, 2.68, 6.05], [5.84, 7.46, 3.32], [4.51, 4.76, 2.21], [0.11, 6.07, 3.05]], "Hf": [[2.24, 7.82, 6.63], [0.31, 6.93, 10.38], [4.93, 1.7, 3.75], [9.98, 0.94, 10.01], [7.18, 8.64, 5.79], [8.16, 5.62, 4.75], [4.9, 5.35, 5.6], [7.81, 0.53, 3.56], [7.96, 8.64, 9.86], [2.65, 1.89, 1.43], [6.87, 2.8, 0.79], [7.74, 5.11, 8.29], [5.26, 7.09, 8.46], [9.92, 3.51, 1.68], [2.83, 7.33, 2.61], [2.33, 9.36, 9.57], [4.58, 10.18, 6.48], [4.75, 3.07, 8.67], [5.38, 10.02, 1.12]], "N": [[4.07, 3.04, 2.52], [6.3, 1.13, 2.26], [6.97, 6.68, 9.61], [8.47, 4.08, 6.44], [1.65, 8.08, 0.92], [1.76, 6.03, 3.74], [0.91, 3.09, 5.47]], "O": [[3.47, 0.5, 2.89], [9.5, 4.7, 3.53], [3.65, 7.58, 9.58], [8.89, 7.27, 0.82], [8.55, 7.01, 6.15], [1.31, 3.02, 2.88], [4.55, 6.07, 3.5], [3.39, 1.2, 5.38], [7.17, 6.63, 2.48], [9.66, 1.43, 7.48], [5.94, 9.31, 9.55], [5.63, 10.16, 4.8], [3.09, 9.35, 7.71], [8.76, 8.77, 7.82], [8.78, 10.01, 5.36], [6.87, 1.88, 4.76], [9.59, 6.12, 8.6], [5.38, 3.47, 6.66], [5.58, 8.45, 7.02], [8.73, 1.99, 0.81], [6.82, 3.54, 9.14], [7.22, 8.81, 3.69], [8.36, 4.43, 0.74], [1.49, 8.89, 3.28], [9.97, 9.39, 0.03], [9.25, 1.99, 3.31], [9.48, 9.6, 2.76], [1.4, 0.82, 9.08], [5.98, 4.61, 1.24], [6.29, 6.95, 4.97], [3.22, 8.92, 5.19], [3.36, 4.02, 5.09], [0.29, 5.46, 1.39], [3.76, 6.5, 6.78], [6.9, 0.1, 7.05], [4.47, 5.12, 9.07], [3.38, 5.77, 1.3], [0.88, 6.2, 6.68], [6.28, 5.78, 7.18], [4.84, 1.13, 7.93], [0.72, 2.79, 0.21], [0.96, 0.63, 1.37], [8.12, 0.33, 9.22], [0.39, 3.57, 8.21], [0.96, 8.03, 8.51], [3.54, 0.05, 0.34], [4.72, 8.41, 2.3], [7.3, 9.19, 1.25], [0.45, 8.54, 5.95], [9.47, 7.32, 3.66], [6.54, 4.45, 4.55], [0.86, 0.41, 4.53], [3.24, 2.8, 10.14], [1.64, 5.55, 9.5], [5.78, 1.52, 10.14], [2.87, 2.99, 7.72]]}}, "density": {"method": "The volume that VASP's r²SCAN+rVV10 gave after the learned potential's quench.", "known_error": "It was 4% from the measured density (root mean square) in 45 oxide glasses and dense films.", "g_per_cm3": 7.18}, "thermal_conductivity": {"method": "Calculated by the harmonic theory of Allen and Feldman, in r²SCAN+rVV10 without spin, by our plane-wave PAW DFT code. That relaxed the cell's atoms again at its volume, to 0.003 eV/Å, and found its force constants by perturbation theory, at 500 eV and Γ. They were interpolated to 4×4×4 wavevectors, with the long-ranged forces of the Born charges. A mode's diffusivity sums its couplings to the others by the heat flux, and we gave that sum's delta function a Gaussian's standard deviation of 1.3 meV, which is four spacings of the lower half of the modes. The modes have Bose–Einstein statistics, and the structure is frozen at every temperature. Anharmonicity, the long free paths of sound waves, any electrons' heat and a film's interfaces are left out.", "known_error": "It usually reads low, and it failed its check on films. For about 55 bulk oxide glasses at room temperature, it gave a median 0.8 of the measured value, and 0.65 to 1.1 for eight in ten. About a quarter of those were measured as diffusivities, which we multiplied by our own heat capacities. For 19 oxide and nitride films the median was 0.8 too, but that range was 0.5 to 1.6, and it predicted the changes between one laboratory's films no better than assuming none. In–Zn and In–Ga–Zn oxides read 0.45 to 0.75, and no oxide of Hf or Zr could be checked. Other temperatures are nearly unchecked, and the cold values can be much lower still, as Si₃N₄'s was at 100 K.", "cautions": ["Some of these results are doubtful; see the notes after them."], "at_300_k_w_per_m_k": 0.901, "along_x_y_and_z_at_300_k_w_per_m_k": [0.943, 0.906, 0.855], "by_temperature_w_per_m_k": {"100 K": 0.373, "150 K": 0.557, "200 K": 0.705, "250 K": 0.818, "300 K": 0.901, "400 K": 1.01, "500 K": 1.07, "600 K": 1.11}, "notes_on_the_results": {"cautions": ["In this cell, some interpolated modes away from Γ are imaginary, and are left out."]}}, "dielectric_response": {"method": "Perturbation theory in r²SCAN+rVV10 by our DFT code, on a shifted 2×2×2 mesh, with the ions' part from the harmonic modes at Γ. One soft mode can dominate that part in a cell.", "known_error": "These weren't themselves checked against measurements. In 356 oxide cells both constants were a median 2% above those of a method in VASP, whose static constant erred by about 25% against measured oxides. That one was 1.6 to 1.8 times too high for five of nine films with much La or Zr, and only 0.4 to 0.6 of the four highest measured constants, those of Nb₂O₅, SrTa₂O₆, LaLuO₃ and a bismuth borate.", "electronic_dielectric_constant": 4.08, "static_dielectric_constant": 22.1, "mean_born_charges_e": {"Al": 2.88, "Hf": 4.86, "N": -2.7, "O": -2.29}}, "run_times": ["r²SCAN+rVV10 relaxation, perturbation theory with a field and Allen–Feldman sums in our DFT code (101 atoms): 729 s on 16 vCPUs (AMD EPYC)."]}